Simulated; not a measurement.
{"formula": "RbSb", "space_group": "P2_12_12_1", "property": "relaxed structure and ground state", "method": {"name": "rVV10", "program": "VASP 6.6.1", "in_general": "The crystal is relaxed with density functional theory in VASP, a plane-wave PAW code, using rVV10, a nonlocal van der Waals functional, with spin. DFT starts from a learned potential's guess (PET-MAD or PET-OMat) where that lies near the starting structure, and from the starting structure too where the guess goes far. A few collinear magnetic orders are tried wherever a moment survives, and the relaxation keeps the starting symmetry unless such an order lowers it. All this is at 0 K, for perfectly ordered crystals, without zero-point energy, spin–orbit coupling or a Hubbard U. VASP gives the energies, forces and stresses, and our own optimiser moves the atoms and the cell, with the stress corrected for the finite cutoff."}, "structure": {"cell": {"a": 7.297, "b": 7.34, "c": 12.852}, "sites": [["Rb", "4a", 0.093, 0.1013, 0.4186], ["Rb", "4a", 0.1737, 0.3386, 0.7855], ["Sb", "4a", 0.0914, 0.5509, 0.5345], ["Sb", "4a", 0.1745, 0.1668, 0.1241]], "relaxed_in": "rVV10", "starting_structure": "a measured one from the Crystallography Open Database", "before_relaxation": {"space_group": "P2_12_12_1", "cell": {"a": 7.197, "b": 7.315, "c": 12.815}, "sites": [["Rb", "4a", 0.0926, 0.1028, 0.4169], ["Rb", "4a", 0.1744, 0.3443, 0.7866], ["Sb", "4a", 0.0897, 0.5551, 0.5341], ["Sb", "4a", 0.174, 0.1701, 0.1194]]}}, "values": {"volume_Å3_per_atom": 43.03, "density_g_per_cm3": 4.0, "formation_energy_eV_per_atom": -0.456, "band_gap_eV": 0.48, "least_direct_gap_eV": 0.48, "magnetic_order": "none"}, "measured": ["Measured at an unlisted temperature: a = 7.197 Å, b = 7.315 Å and c = 12.815 Å (Zeitschrift für Naturforschung B 34, 1678, 1979; COD 7221396). The relaxed volume is 2.0% larger. In the measured cell, the relaxed fractional coordinates put every atom within 0.07 Å of its measured place."], "notes_on_the_results": {"notes": ["Relaxed RbSb: space group P2_12_12_1, 16 atoms in the primitive cell, 43.03 Å³ per atom, 4.00 g/cm³", "Neighbours: Rb1 has 6 Sb at 3.62 to 3.87 Å and 2 Rb at 4.03 and 4.05 Å [1 more Sb at 4.31 Å]. Rb2 has 8 Sb (5 at 3.63 to 3.83 and 3 at 4.33 to 4.53 Å) and 6 Rb (2 at 4.03 to 4.05 and 4 at 4.55 to 4.77 Å). Sb1 has 2 Sb at 2.92 and 2.94 Å (117° apart) and 6 Rb at 3.62 to 3.87 Å [1 more Rb at 4.31 Å]. Sb2 has 2 Sb at 2.92 and 2.94 Å (109° apart) and 7 Rb (5 at 3.71 to 3.86 and 2 at 4.33 to 4.39 Å) [2 more Rb at 4.53 to 4.62 Å].", "Formation energy: −0.456 eV per atom, from bcc Rb (space group Im-3m) and rhombohedral Sb (space group R-3m).", "Magnetism: no moments survive from a start with parallel spins.", "Band gap (rVV10): 0.48 eV, direct, at Γ."]}, "run_times": {"this_calculation": ["VASP, rVV10 single point (16 atoms, 8 k-points, spin-polarised, light settings): 2.9 min on 32 vCPUs (AMD EPYC).", "The learned potential PET-OMat, finite-difference Hessian to precondition DFT's relaxation, 2 runs (16 atoms): 8 to 11 s each on 4 vCPUs (Intel Xeon).", "VASP, rVV10 relaxation, 2 runs (16 atoms): 12 min (18 k-points, 5 steps) and 24 min (36 k-points, 4 steps) on 32 vCPUs.", "VASP, rVV10 single point with band energies (16 atoms, 36 k-points, bands at 76 k-points): 14 min on 32 vCPUs (AMD EPYC).", "Together these used 28 vCPU-hours."]}}